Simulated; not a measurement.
{"material": "amorphous SiO₂/largely crystalline HfO₂ with an oxide layer of 75% Lu and 25% P", "family": "dipole layers between amorphous silica and largely crystalline hafnia", "design": {"dopant": "Lu", "codopant": "P", "share": 25}, "added_cations_1e14_per_cm2": {"Lu": 5.44, "P": 1.81}, "method": "Learned potentials made this structure. NEP89 quenched the two films, and PET-MAD relaxed them, and then, with every mass set to 25 u, melted the middle of the stack at 5000 K, held it at 3200 K for 4.5 ps, cooled it to 1400 K in 9 ps and then to 100 K, and relaxed it. r²SCAN at 500 eV (PAW, Γ point, dipole correction) then relaxed it for up to 12 steps, towards 0.12 eV/Å. Atoms tagged 0 stayed where the potentials put them, and those tagged 2 moved as one body. The undoped stacks' and crystalline oxides' values were calculated beforehand in the DFT code, with the same PAW files. A threshold shift is the vacuum step of a blank, which is the same stack with a layer of HfO₂, less this stack's. In trials with P alone, no chain of bonds joined the silica to the hafnia in 3 of 16 cells. The shift of such a cell is that of two separate faces with the oxide between them, and not of a bonded gate stack.", "check_against_measurements": "This method missed its check: for six elements, differences between mean shifts were 0.32 V off, where 0.25 was allowed and predicting no change gives 0.44. That supports a large change's direction, and not its size. The other quantities are unchecked. No measured shift was compared for Lu. No measured shift was compared for P.", "limits": "There is no silicon channel, gate metal or fixed charge, and the layer was put at the interface by hand. The potentials have no explicit long-range electrostatics. PET-MAD's energies favour large dipoles more than r²SCAN's do, so it probably exaggerates differences between layers. The slab's free faces can set its gap. The melt's height is fixed by an assumed volume for each oxide, which the added thickness mostly repeats.", "note": "This is one small glass. Its step scatters from glass to glass by 0.6 to 1.2 V, depending on the layer, so only the mean of many is a prediction. A state's shares are as the DFT code divides it among the atoms, and another division would give other shares.", "zero_of_the_shifts": "The blank only adds HfO₂ to HfO₂, which should shift nothing, yet its vacuum step lies 0.26 ± 0.05 V from that of the stack with no layer, for an unknown cause. So the zero of these shifts is unsure by about that much, and those from the blank were mostly more negative than the measured ones.", "threshold_shift_of_all_cells_V": {"mean": -0.301, "standard_error": 0.088, "cells": 125, "mean_from_the_stack_with_no_layer": -0.046}, "r2SCAN": {"vacuum_step_hafnia_less_silica_eV": 0.439, "slab_gap_eV": 3.333, "highest_filled_state_shares": {"O": 0.93, "Si": 0.0, "Hf": 0.04, "Lu": 0.03, "P": 0.0}, "lowest_empty_state_shares": {"O": 0.59, "Si": 0.4, "Hf": 0.0, "Lu": 0.01, "P": 0.0}, "threshold_shift_V": -2.261, "largest_force_left_eV_per_angstrom": 0.047, "dopants": {"Lu": {"effective_coordination_number": 5.09, "oxygen_bond_angstrom": 2.21, "share_of_its_oxygens_on_Si": 0.43, "share_of_its_oxygens_on_Hf": 0.57}, "P": {"effective_coordination_number": 3.98, "oxygen_bond_angstrom": 1.537, "share_of_its_oxygens_on_Si": 0.62, "share_of_its_oxygens_on_Hf": 0.12}}, "Si_O_Si_bridges": 39, "oxygens_on_one_Si": 17, "O_O_bonds": 0}, "structure_from_the_learned_potentials": {"cell_angstrom": [10.5, 10.5, 29.0], "elements": "O O Si O O O O O O Si Si Si Si O O Si O Si O O O Si Si O O Si O O Si O O O O Si O Si Si O O Si O O O O O O O O Si O O O Si O O O O Si Si Si Si O Si Si O O O O O Si O O Hf O O Hf O Hf Hf O O O Hf Hf O O Hf O Hf O Hf O O O Hf O Hf O O O O O Hf O O O O O O O O O O O O O O O O Hf O O Hf Hf O O O Hf O O Hf Hf O O O Hf O O Hf Hf O Hf Hf Hf O Lu O P O O O O O Lu Lu O Lu O O Lu O O O P O Lu", "tags": "1100100101001000111011101110101010011110011010010110010101100001001110102121212121212111222222121111122122221112111121111112112222112222122121221111111111111111111111", "positions_angstrom": [[0.804, 0.923, 14.719], [4.732, 8.58, 9.776], [0.344, 5.976, 6.043], [9.718, 9.804, 5.231], [4.371, 3.506, 10.597], [4.152, 6.838, 7.729], [7.251, 0.693, 5.115], [9.805, 4.263, 10.835], [0.529, 8.757, 7.35], [5.96, 9.368, 10.572], [0.458, 9.596, 8.722], [3.5, 6.407, 6.302], [8.396, 0.081, 16.1], [6.832, 5.11, 6.593], [0.654, 3.058, 7.774], [5.507, 4.121, 6.461], [6.646, 10.469, 9.574], [8.907, 8.378, 10.673], [7.95, 5.368, 9.036], [6.113, 8.684, 7.735], [2.983, 2.188, 8.579], [4.186, 3.112, 9.121], [8.616, 5.331, 10.535], [4.323, 5.068, 5.846], [1.386, 9.237, 10.044], [0.949, 9.248, 11.654], [5.694, 4.806, 13.591], [5.189, 3.599, 7.969], [1.322, 2.036, 8.792], [5.562, 2.706, 5.589], [6.516, 6.532, 16.34], [8.28, 10.356, 7.319], [3.185, 3.618, 14.606], [6.818, 10.139, 8.002], [4.544, 0.043, 5.199], [0.465, 1.306, 13.229], [7.256, 4.855, 13.175], [1.195, 0.236, 12.232], [7.291, 8.494, 10.963], [5.759, 1.071, 5.752], [3.595, 9.379, 7.35], [5.237, 10.096, 11.814], [8.139, 5.933, 13.918], [9.48, 6.137, 6.972], [1.841, 3.171, 18.036], [8.721, 3.647, 7.323], [3.735, 7.748, 5.34], [9.853, 8.986, 11.845], [0.486, 8.895, 5.716], [1.036, 2.427, 10.298], [9.25, 6.805, 10.683], [1.92, 6.02, 6.52], [4.563, 8.34, 8.154], [0.015, 3.609, 16.329], [1.916, 9.595, 5.271], [2.369, 8.495, 14.837], [0.292, 7.362, 5.146], [5.453, 0.371, 13.227], [4.038, 2.256, 15.044], [8.717, 0.44, 5.847], [3.476, 9.358, 5.721], [0.119, 4.393, 5.564], [10.071, 3.192, 6.558], [0.741, 3.662, 11.35], [9.642, 1.796, 5.846], [0.574, 0.648, 8.346], [9.452, 9.137, 9.326], [5.336, 2.897, 15.761], [4.363, 1.545, 13.552], [8.234, 5.179, 7.46], [7.403, 4.993, 11.55], [5.866, 0.78, 7.349], [6.648, 5.914, 22.358], [4.79, 0.383, 18.322], [4.899, 7.027, 22.067], [3.109, 6.971, 18.314], [6.646, 4.54, 23.83], [4.923, 4.337, 19.799], [1.4, 3.25, 23.458], [6.589, 5.673, 20.209], [3.15, 4.541, 23.829], [6.669, 3.158, 20.039], [8.399, 8.5, 23.454], [3.193, 1.779, 18.659], [1.401, 9.755, 21.871], [1.511, 0.627, 18.091], [8.46, 4.119, 19.771], [8.348, 5.515, 18.351], [3.147, 5.914, 22.355], [3.148, 9.79, 23.83], [10.149, 0.667, 22.354], [10.148, 4.543, 23.831], [3.149, 2.1, 23.885], [6.649, 7.35, 23.883], [1.137, 5.254, 16.086], [1.4, 4.504, 21.874], [6.649, 6.833, 18.41], [10.14, 5.6, 20.23], [5.603, 9.881, 14.444], [7.99, 3.337, 13.527], [6.506, 8.347, 19.795], [8.397, 4.505, 21.875], [8.399, 3.25, 23.458], [3.115, 8.381, 19.897], [10.149, 2.102, 23.882], [3.148, 7.349, 23.88], [4.899, 1.778, 22.067], [10.149, 7.353, 23.882], [3.153, 5.717, 20.1], [3.46, 1.002, 16.025], [1.291, 5.744, 18.235], [8.397, 9.754, 21.87], [7.086, 0.158, 17.11], [8.364, 8.03, 17.961], [4.89, 2.896, 18.316], [4.74, 8.254, 17.835], [8.398, 7.029, 22.066], [10.189, 0.349, 20.173], [8.514, 9.266, 15.234], [6.534, 1.722, 18.569], [3.168, 3.148, 20.174], [4.914, 5.617, 18.199], [10.417, 2.243, 17.751], [6.648, 0.664, 22.357], [6.683, 0.451, 20.126], [3.084, 0.432, 20.224], [10.148, 9.793, 23.823], [1.4, 8.5, 23.454], [4.898, 9.752, 21.873], [1.4, 1.781, 22.067], [1.326, 9.646, 19.673], [1.493, 4.336, 19.764], [4.9, 4.502, 21.872], [6.649, 2.1, 23.883], [6.649, 9.791, 23.829], [4.899, 8.498, 23.456], [3.044, 5.948, 16.424], [8.398, 1.781, 22.066], [3.148, 0.664, 22.358], [9.991, 6.835, 18.508], [1.398, 7.03, 22.065], [4.825, 9.434, 19.78], [10.148, 5.915, 22.358], [4.9, 3.249, 23.456], [1.92, 4.707, 11.471], [1.409, 10.033, 16.168], [9.3, 1.23, 12.957], [8.07, 1.826, 13.654], [0.721, 2.84, 12.775], [10.305, 3.16, 19.609], [10.27, 8.305, 19.829], [8.362, 2.53, 18.208], [3.5, 6.577, 13.45], [3.666, 4.514, 12.632], [8.45, 9.525, 19.713], [6.878, 1.193, 12.936], [8.358, 7.196, 15.535], [1.755, 8.069, 12.453], [9.756, 0.377, 16.946], [5.085, 9.885, 16.437], [10.188, 6.571, 16.444], [8.12, 1.446, 15.136], [1.589, 8.444, 17.84], [2.23, 7.358, 13.806], [1.191, 6.304, 14.26], [4.956, 5.063, 15.829]]}, "structure_after_r2SCAN": {"cell_angstrom": [10.5, 10.5, 29.0], "elements": "O O Si O O O O O O Si Si Si Si O O Si O Si O O O Si Si O O Si O O Si O O O O Si O Si Si O O Si O O O O O O O O Si O O O Si O O O O Si Si Si Si O Si Si O O O O O Si O O Hf O O Hf O Hf Hf O O O Hf Hf O O Hf O Hf O Hf O O O Hf O Hf O O O O O Hf O O O O O O O O O O O O O O O O Hf O O Hf Hf O O O Hf O O Hf Hf O O O Hf O O Hf Hf O Hf Hf Hf O Lu O P O O O O O Lu Lu O Lu O O Lu O O O P O Lu", "tags": "1100100101001000111011101110101010011110011010010110010101100001001110102121212121212111222222121111122122221112111121111112112222112222122121221111111111111111111111", "positions_angstrom": [[0.695, 0.974, 14.562], [4.753, 8.542, 9.765], [0.344, 5.976, 6.043], [9.718, 9.804, 5.231], [4.382, 3.488, 10.572], [4.152, 6.838, 7.729], [7.251, 0.693, 5.115], [9.824, 4.305, 10.738], [0.529, 8.757, 7.35], [5.974, 9.353, 10.549], [0.458, 9.596, 8.722], [3.5, 6.407, 6.302], [8.399, 0.085, 15.858], [6.832, 5.11, 6.593], [0.654, 3.058, 7.774], [5.507, 4.121, 6.461], [6.67, 10.458, 9.562], [8.93, 8.399, 10.687], [7.94, 5.415, 9.004], [6.113, 8.684, 7.735], [2.99, 2.168, 8.547], [4.19, 3.082, 9.106], [8.621, 5.36, 10.489], [4.323, 5.068, 5.846], [1.424, 9.239, 9.986], [0.997, 9.304, 11.59], [5.723, 4.802, 13.494], [5.189, 3.599, 7.969], [1.33, 2.029, 8.777], [5.562, 2.706, 5.589], [6.508, 6.567, 16.086], [8.28, 10.356, 7.319], [3.187, 3.639, 14.465], [6.818, 10.139, 8.002], [4.544, 0.043, 5.199], [0.434, 1.385, 13.071], [7.271, 4.878, 13.052], [1.203, 0.323, 12.091], [7.315, 8.522, 10.987], [5.759, 1.071, 5.752], [3.595, 9.379, 7.35], [5.186, 10.145, 11.688], [8.181, 5.99, 13.693], [9.48, 6.137, 6.972], [1.852, 3.267, 17.71], [8.721, 3.647, 7.323], [3.735, 7.748, 5.34], [9.915, 8.99, 11.831], [0.486, 8.895, 5.716], [1.052, 2.458, 10.264], [9.254, 6.828, 10.651], [1.92, 6.02, 6.52], [4.563, 8.34, 8.154], [-0.005, 3.665, 16.033], [1.916, 9.595, 5.271], [2.552, 8.554, 14.688], [0.292, 7.362, 5.146], [5.472, 0.483, 13.039], [4.028, 2.254, 14.826], [8.717, 0.44, 5.847], [3.476, 9.358, 5.721], [0.119, 4.393, 5.564], [10.071, 3.192, 6.558], [0.762, 3.731, 11.269], [9.642, 1.796, 5.846], [0.574, 0.648, 8.346], [9.458, 9.162, 9.332], [5.371, 2.798, 15.524], [4.326, 1.605, 13.308], [8.234, 5.179, 7.46], [7.368, 4.982, 11.425], [5.866, 0.78, 7.349], [6.658, 5.992, 22.042], [4.778, 0.465, 18.004], [4.909, 7.105, 21.751], [3.126, 7.037, 18.058], [6.656, 4.618, 23.514], [4.925, 4.394, 19.512], [1.41, 3.328, 23.142], [6.606, 5.737, 19.908], [3.159, 4.619, 23.513], [6.663, 3.223, 19.707], [8.409, 8.578, 23.138], [3.186, 1.862, 18.366], [1.411, 9.833, 21.556], [1.506, 0.715, 17.816], [8.457, 4.18, 19.462], [8.35, 5.572, 18.043], [3.157, 5.992, 22.04], [3.158, 9.868, 23.514], [10.159, 0.745, 22.038], [10.158, 4.621, 23.515], [3.159, 2.178, 23.569], [6.659, 7.428, 23.567], [1.182, 5.274, 15.859], [1.41, 4.582, 21.558], [6.651, 6.916, 18.154], [10.148, 5.663, 19.918], [5.728, 10.01, 14.244], [8.043, 3.4, 13.398], [6.535, 8.438, 19.519], [8.407, 4.583, 21.559], [8.409, 3.328, 23.142], [3.145, 8.451, 19.62], [10.159, 2.18, 23.566], [3.158, 7.427, 23.565], [4.909, 1.856, 21.752], [10.159, 7.431, 23.566], [3.152, 5.781, 19.799], [3.397, 0.995, 15.736], [1.308, 5.826, 17.953], [8.407, 9.832, 21.554], [7.08, 0.144, 16.85], [8.364, 8.078, 17.646], [4.868, 3.002, 17.996], [4.793, 8.29, 17.591], [8.408, 7.107, 21.751], [10.21, 0.435, 19.866], [8.576, 9.31, 14.944], [6.52, 1.809, 18.226], [3.16, 3.213, 19.878], [4.931, 5.683, 17.941], [10.404, 2.298, 17.442], [6.658, 0.742, 22.042], [6.68, 0.545, 19.793], [3.104, 0.503, 19.914], [10.158, 9.871, 23.508], [1.41, 8.578, 23.138], [4.908, 9.83, 21.557], [1.41, 1.859, 21.751], [1.341, 9.722, 19.386], [1.488, 4.399, 19.464], [4.91, 4.58, 21.556], [6.659, 2.178, 23.568], [6.659, 9.869, 23.513], [4.909, 8.576, 23.14], [3.095, 5.978, 16.174], [8.408, 1.859, 21.75], [3.158, 0.742, 22.042], [9.993, 6.886, 18.216], [1.408, 7.108, 21.75], [4.849, 9.522, 19.488], [10.158, 5.993, 22.042], [4.91, 3.327, 23.14], [1.954, 4.763, 11.331], [1.444, 10.088, 15.943], [9.29, 1.31, 12.694], [8.076, 1.885, 13.441], [0.726, 2.934, 12.7], [10.303, 3.232, 19.277], [10.288, 8.388, 19.489], [8.349, 2.603, 17.876], [3.632, 6.661, 13.247], [3.701, 4.563, 12.527], [8.466, 9.632, 19.369], [6.863, 1.334, 12.684], [8.366, 7.252, 15.325], [1.876, 8.175, 12.339], [9.722, 0.378, 16.759], [5.047, 9.896, 16.172], [10.226, 6.61, 16.165], [8.127, 1.453, 14.901], [1.649, 8.527, 17.552], [2.375, 7.426, 13.655], [1.318, 6.382, 14.06], [4.995, 5.026, 15.724]]}, "run_times": ["melt and quench of 2 cells with the learned potential PET-MAD, 64 runs (166 atoms): 4,031 to 7,036 s each on 4 vCPUs (AMD EPYC).", "r²SCAN relaxation, 126 runs (166 atoms): 109 to 1,159 s each on 16 vCPUs (AMD EPYC, Intel Xeon).", "HSE06 single point, 4 runs (166 atoms): 487 to 1,197 s each on 16 vCPUs (AMD EPYC, Intel Xeon)."]}